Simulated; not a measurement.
{"formula": "Na6MnCl8", "space_group": "Fm-3m", "property": "lattice thermal conductivity", "of": {"temperature_K": 600}, "method": {"name": "the phonons' Boltzmann equation with three-phonon, four-phonon and isotope scattering but none by spins, and wave-like tunnelling between branches, on forces from r²SCAN+U", "program": "The DFT code, phono3py 4.13 and FourPhonon 1.3, with our own scripts for the force constants", "known_error": "In our tests near 300 K, some in PBEsol, crystals that were too anharmonic for this method or had imaginary modes came out at 0.3 to 4 times the measured value."}, "notes": ["An element's sites are numbered in the order in which the structure lists them.", "Wavevectors q are in the reciprocal axes of the conventional cell.", "The remaining notes are on the crystal's structure and ground state.", "In our tests on five chlorides and bromides, the gap in r²SCAN with a U was up to 1.5 eV too narrow.", "r²SCAN+U can choose the wrong magnetic order, or give one to a crystal that really has none."], "caution": "Some of these results are doubtful; see the notes after them.", "values": {"conductivity_W_per_m_K": null}, "structure": {"cell": {"a": 11.17}, "sites": [["Na", "24d", 0, 0.25, 0.25], ["Mn", "4a", 0, 0, 0], ["Cl", "8c", 0.25, 0.25, 0.25], ["Cl", "24e", 0.2299, 0, 0]], "relaxed_in": "r²SCAN+U (U = 1.7 eV on Mn)", "starting_structure": "a measured one from the Crystallography Open Database"}, "ground_state": {"method": "r²SCAN+U", "program": "dft", "energy_above_hull_meV_per_atom": 0, "magnetic_order": "antiferromagnetic", "kind_of_order_is_decided_in_this_method": false}, "notes_on_the_results": {"notes": ["The conductivity isn't settled, since in displacements as large as thermal motion's at 600 K the cubic forces are 42.5% of the harmonic ones, and we trust force constants of the lattice at rest only up to 30%. The fitted force constants give no imaginary phonon.", "Its phonons' widths are on average 11.5% of their frequencies, where we trust this perturbation theory only up to 8%. Without four-phonon scattering, whose calculated rates are unsure once they are so high, the mean width would be 5.3%. The solution itself came to 0.98 W/(m K), as a mean over directions. That and the figures below may be far off, and count as no values. In our tests, crystals that were too anharmonic mostly came out at 0.4 to 0.9 times their measured conductivities, but CuI at 4 times. The force constants were fitted to the forces in 20 randomly displaced supercells, with Born charges found by perturbation theory with PBEsol+U, on the crystal as relaxed in that, with a U of 3.9 eV on Mn.", "The forces are those of the antiferromagnetic state that was calculated, at 0 K. Its spins then have less symmetry than the crystal, so the fit averages the force constants over their domains, and misses the harmonic forces by 0.5%. Heat that the spins carry is left out, and so is their scattering of phonons. That scattering would lower the lattice's part, above all where the spins are disordered. In our test at 300 K, MnF₂, MnO and MnTe, and NiO and Fe₂O₃ with a U, came out at 0.7 to 1.4 times their measured conductivities, but Cr₂O₃ at 3.4 times.", "The heat capacity is 1.76 MJ/(m³ K). In displacements as large as classical thermal motion's, the cubic forces are 43% of the harmonic ones. The strongest bonds set that figure, which says little of a loosely held atom. Over all the modes, most of which carry little heat, the phonons' widths are on average 11.5% of their frequencies, and would be 5.3% without four-phonon scattering. Four-phonon collisions make 22% of the scattering of those that carry the heat.", "Half of the heat is carried by phonons below 49 cm⁻¹, and nine tenths below 147, in a spectrum that reaches 262. Half is carried by free paths of over 4.4 nm, in modes that hold 1.5% of the heat capacity. Half is carried by phonons that are faster than 2.1 km/s, and half by those that live longer than 1.7 ps. These medians follow whichever modes still carry the heat, so more scattering can raise them.", "By frequency, in steps of 20 cm⁻¹ from zero, the shares of the heat are 12, 28, 23, 9, 6, 6, 4, 5 and 3%, with 4% above 180. By branch, counted from the lowest at each wavevector, the first 6 carry 28, 19, 21, 3, 2 and 2%, and the other 39 together 26%.", "These are the 8 modes with the largest shares of the heat on this mesh of 729 wavevectors, each with its number of equivalent wavevectors, its frequency, speed and lifetime, and their joint share: branch 3 at q = (1/9, 1/9, 1/9), ×8, 24 cm⁻¹, 4.1 km/s, 10 ps, 7.4%; branch 1 at q = (2/9, 0, 0), ×6, 15 cm⁻¹, 2.3 km/s, 29 ps, 4.5%; branch 2 at q = (2/9, 0, 0), ×6, 15 cm⁻¹, 2.3 km/s, 29 ps, 4.5%; branch 1 at q = (2/9, 2/9, 0), ×12, 22 cm⁻¹, 2.3 km/s, 15 ps, 4.1%; branch 1 at q = (4/9, 2/9, 0), ×24, 34 cm⁻¹, 2.2 km/s, 6.2 ps, 2.4%; branch 1 at q = (1/3, 1/9, 1/9), ×24, 26 cm⁻¹, 2.3 km/s, 4.3 ps, 2.1%; branch 3 at q = (1/3, 1/9, 1/9), ×24, 47 cm⁻¹, 3.8 km/s, 1.6 ps, 2.1%; branch 3 at q = (2/9, 2/9, 0), ×12, 39 cm⁻¹, 3.9 km/s, 2.5 ps, 1.9%. The modes nearest Γ also stand for the longer waves that the mesh misses, so their shares, and those of the lowest frequencies, depend on the mesh. The four-phonon rates are sampled at random, so the lifetime and share of a mode that is scattered mostly that way can be far off.", "It would be 26% higher without four-phonon scattering, the same with one isotope of each element, and the same by relaxation times, which treat every collision as resisting the flow. Tunnelling between modes gives 43% of it, or 0.42 W/(m K), which is left out of the shares of the heat above. Our own correction for the longest sound waves, which phono3py's mesh samples poorly, gives 6% of the conductivity. In grains of 100 nm, whose walls scatter every phonon, it is 0.92 W/(m K), or 94% as much. That includes 0.42 W/(m K) of tunnelling, which was calculated again with the walls' scattering added to the modes' widths. Of the heat in those grains, tunnelling aside, half is carried below 54 cm⁻¹ and nine tenths below 153, and the lowest three branches carry 64%. Tunnelling isn't calculated again for the mean values without four-phonon scattering and with one isotope of each element, but is held at 0.42 W/(m K).", "By the fitted force constants, the lowest optical mode at Γ is 83 cm⁻¹, with 55% of its kinetic energy on Na and 45% on Cl (45% on Cl2); and the lowest mode of the waves that double the cell, at X, is 55 cm⁻¹, moving the atoms mostly across the wavevector, with 55% of its kinetic energy on Cl (37% on Cl2 and 19% on Cl1) and 45% on Na. A mode can be low because its atoms are heavy, so these shares needn't show which atom is held most loosely.", "At 600 K its phonons are strongly damped. Heat then also shifts their frequencies, which is left out, and can change the value by a third or more.", "A separate calculation of its harmonic spectrum, by frozen waves, found no imaginary mode at its own wavevectors.", "The remaining notes are on the crystal's structure and ground state.", "The magnetic order is undecided, since the lowest states are too close to rank with confidence. The spins lie 7.9 Å or more apart and hardly couple, so they would be paramagnetic at all but the lowest temperatures.", "The gap depends on the order: in r²SCAN+U and on the same k-points, another state, with a net moment of 5.0 μB per formula unit, has a gap that is 0.13 eV narrower."]}, "run_times": {"this_property": ["Drawing of randomly displaced supercells: 1 s on 4 vCPUs (Intel Xeon).", "r²SCAN+U single point, 24 runs (spin-polarised): from 16 s (90 atoms, 2 k-points) to 70 s (150 atoms, 4 k-points) on 16 vCPUs (AMD EPYC), summing to 13 min.", "PBEsol+U single point (30 atoms, 18 k-points, spin-polarised): 18 s on 4 vCPUs (AMD EPYC).", "PBEsol+U single point (30 atoms, 64 k-points, spin-polarised): 15 s on 16 vCPUs (AMD EPYC).", "PBEsol+U relaxation (30 atoms, 18 k-points, spin-polarised, 4 steps): 12 s on 16 vCPUs (AMD EPYC).", "PBEsol+U single point with band energies, 2 runs (30 atoms, 64 k-points, spin-polarised): 18 s (bands at 6 k-points) and 19 s (bands at 26 k-points) on 16 vCPUs (AMD EPYC).", "PBEsol+U DFPT permittivity and Born charges with their ground state (30 atoms, 18 k-points, further k-points of its own for the field's response, spin-polarised): 50 s on 16 vCPUs (AMD EPYC).", "phono3py and FourPhonon, phonon Boltzmann transport with three-phonon scattering and randomly sampled four-phonon processes, after a fit of force constants to given forces (15 atoms, 729 three-phonon q-points): 1.9 min on 16 vCPUs (AMD EPYC).", "Together these used 4.5 vCPU-hours."]}}